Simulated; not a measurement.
{"formula": "Ba6Ge2O", "space_group": "P2_1/c", "property": "orbital make-up of the electronic states", "method": {"name": "r²SCAN, with Löwdin's projections of the states", "program": "our DFT code", "known_error": "In our tests on 61 crystals, our DFT code and VASP agreed within 0.05 eV on a centre and 1 point on a share nine times in ten, but another choice of orbitals often changes a share by 10 to 60% of itself, and typically moves a centre by 0.1 eV, or by 0.3 for an early metal's d and 0.7 for a metal's p."}, "notes": ["Our DFT code projects the states on free atoms' orbitals, made orthogonal by Löwdin's method, and our own script averages over energy, so counts and shares are approximate.", "A shell's centre is the mean energy of the middle 80% of its filled states, over all its element's atoms, and its marks are the means around their 10% and 90% points. Its count includes its share of the bonds, so a formally empty shell has one too.", "What a shell has below the lowest energy that is counted, as in the 2s bands of N, O and F, is left out, so its count can be short.", "Energies are from the valence-band top, and states are counted down to −12 eV, or −17 for Ba 5p and Ge 4s. A shell may have gaps between its marks, so its centre is a mean and needn't be a level. Weight in a distant band can pull a mark far out, and the centre too.", "The shares of the highest filled and the lowest empty state are means over any states that are degenerate with them. Those within 0.3 eV can differ, since a flatter band nearby can outweigh that state.", "The rest of the states lies in shells that aren't named, such as most elements' outer s, or in no orbital, as between the atoms. Most metals' empty p shells aren't projected on, so their neighbours' counts and shares take in part of that weight.", "The empty d shell of Ba is projected on for the shares, and not for the counts.", "The d shell of Ba is wide enough to take in part of the neighbours' states, so its weight in the filled states can be too high.", "These states are calculated without spin–orbit coupling, which would split Ba 5p."], "caution": "The crystal's structure or ground state is in some doubt; see the notes after the results.", "values": {"filled_shells": {"Ba 5p": {"electrons_per_atom": 5.9, "centre_eV": -14.4, "lower_mark_eV": -14.8, "upper_mark_eV": -14.1}, "Ge 4s": {"electrons_per_atom": 1.8, "centre_eV": -7.49, "lower_mark_eV": -7.6, "upper_mark_eV": -7.1}, "Ge 4p": {"electrons_per_atom": 4.2, "centre_eV": -1.29, "lower_mark_eV": -1.9, "upper_mark_eV": -0.8}, "O 2p": {"electrons_per_atom": 5.3, "centre_eV": -4.0, "lower_mark_eV": -4.1, "upper_mark_eV": -3.9}}, "shares_within_0.3_eV_of_the_valence_band_top_percent": {"Ba 5d": 65, "Ge 4p": 6, "O 2p": 2, "Ge 4s": 1, "the rest": 26}, "shares_within_0.3_eV_of_the_conduction_band_bottom_percent": {"Ba 5d": 83, "Ge 4p": 4, "Ge 4s": 1, "O 2p": 1, "the rest": 11}, "shares_of_the_highest_filled_state_percent": {"Ba 5d": 61, "O 2p": 6, "Ge 4p": 4, "the rest": 28}, "shares_of_the_lowest_empty_state_percent": {"Ba 5d": 85, "Ge 4p": 2, "Ge 4s": 1, "the rest": 11}}, "structure": {"cell": {"a": 7.612, "b": 8.134, "c": 13.375, "beta": 124.53}, "sites": [["Ba", "4e", 0.1277, 0.2018, 0.4436], ["Ba", "4e", 0.2391, 0.6804, 0.4469], ["Ba", "4e", 0.3415, 0.0317, 0.2383], ["Ge", "4e", 0.2251, 0.0712, 0.7495], ["O", "2a", 0, 0, 0]], "relaxed_in": "r²SCAN", "starting_structure": "a calculated one from the Alexandria database"}, "ground_state": {"method": "r²SCAN", "program": "our DFT code", "energy_above_hull_meV_per_atom": null, "magnetic_order": "none"}, "notes_on_the_results": {"notes": ["The highest energy at which Ba 5p holds most of the states is −14.03 eV, and the next band begins 6.20 eV above that.", "The remaining notes are on the crystal's structure and ground state.", "In r²SCAN, a gap as narrow as this crystal's is often half the real one, or less."]}, "run_times": {"this_property": ["Our DFT code, r²SCAN single point with density of states, 2 runs (18 atoms, 48 k-points, 280-point k-mesh for the density of states): 64 to 69 s each on 16 vCPUs (AMD EPYC).", "Of these, the runs added for the analysis of the shells (methods run: r²SCAN) used 18 vCPU-minutes.", "Of these, the runs added for the analysis of the band edges (methods run: r²SCAN) used 17 vCPU-minutes.", "A calculation may also rest on runs that weren't added for it."]}}